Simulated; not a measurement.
{"formula": "Ca2NiPd3", "space_group": "R-3m", "property": "relaxed structure and formation energy", "method": {"name": "r²SCAN", "program": "dft", "known_error": "On magnetic metals in our tests, it missed measured formation enthalpies by 0.08 eV per atom and volumes by 2% on average. Its competing phases and elements may have used one too. Put on one zero, their energies agreed within 0.13 meV per atom in nine of ten, but about one magnetic run in fifty ended in another state."}, "notes": ["A learned potential took the relaxation's first steps, and DFT finished it. No distortion of lower symmetry was looked for, except any that an order of spins or orbitals brings, so the crystal may be unstable against one.", "The hull is built from a list of measured and predicted phases of these elements, in the same method. Most of those were relaxed by a learned potential and then loosely by DFT, which in a few left the potential's cell as it was.", "In our tests the cohesive energies of 22 transition metals missed by 0.4 eV per atom on average, and a compound carries its elements' errors in proportion.", "The states at the Fermi level are averaged over about 0.1 eV.", "Our list of phases has no other structure of this formula, so none was compared."], "caution": "Some of these results are doubtful; see the notes after them.", "structure": {"cell": {"a": 5.444, "c": 12.503}, "sites": [["Ca", "6c", 0, 0, 0.3727], ["Ni", "3a", 0, 0, 0], ["Pd", "9d", 0.5, 0, 0.5]], "relaxed_in": "r²SCAN", "before_relaxation": {"source": "a guess, made by putting other elements into another crystal's structure, and relaxing or resizing it with learned potentials", "space_group": "R-3m", "cell": {"a": 5.442, "c": 12.557}, "sites": [["Ca", "6c", 0, 0, 0.3728], ["Ni", "3a", 0, 0, 0], ["Pd", "9d", 0.5, 0, 0.5]]}}, "values": {"formation_energy_eV_per_atom": -0.576, "energy_above_hull_meV_per_atom": 5, "cohesive_energy_eV_per_atom": 4.1, "band_gap_eV": 0.0, "states_at_fermi_level_per_eV_per_atom": 0.61, "unenhanced_sommerfeld_coefficient_mJ_per_K2_per_mol_of_atoms": 1.44, "density_g_per_cm3": 7.11, "volume_Å3_per_atom": 17.83, "magnetic_order": "ferromagnetic", "kind_of_order_is_decided_in_this_method": false, "net_moment_μB_per_formula_unit": 0.27, "dimensions_of_bonding": 3, "is_polar": false, "nearest_neighbours_Å": {"Ni–Pd": 2.61, "Ca–Pd": 3.02}, "neighbours": {"Ca": "9 Pd (3 at 3.02 and 6 at 3.15 Å), 3 Ni at 3.18 Å and 4 Ca (1 at 3.18 and 3 at 3.29 Å)", "Ni": "6 Pd at 2.61 Å and 6 Ca at 3.18 Å [icosahedron]", "Pd": "2 Ni at 2.61 Å, 4 Pd at 2.72 Å and 6 Ca (2 at 3.02 and 4 at 3.15 Å) [icosahedron]"}, "lowest_mixture_of_other_formulas": [{"formula": "CaPd2", "space_group": "Fd-3m", "share_of_atoms": 0.5, "formation_energy_eV_per_atom": -0.716, "structure_is_from": "the Materials Project"}, {"formula": "CaPd", "space_group": "Cmcm", "share_of_atoms": 0.333, "formation_energy_eV_per_atom": -0.67, "structure_is_by_analogy": true}, {"formula": "Ni", "share_of_atoms": 0.167}], "energy_above_that_mixture_meV_per_atom": 5}, "notes_on_the_results": {"notes": ["The formation energy is relative to fcc Ca, ferromagnetic fcc Ni and fcc Pd (ferromagnetic in r²SCAN, unlike the real metal; the moments lower that metal by about 10 meV per Pd atom).", "The relaxed crystal is itself among the listed phases, one built by analogy with a form of Ca₂Pd₃Cu.", "The magnetic order is undecided, since the lowest states are too close to rank with confidence. DFT often gives a metal weak moments that the real one lacks, so this one's may not be real."]}, "run_times": {"relaxation_and_ground_state": ["The learned potential PET-OMat, first guess at the structure, which DFT may not use (6 atoms): 12 s on 4 vCPUs (AMD EPYC).", "r²SCAN single point, 10 runs: from 7 s (6 atoms, 108 k-points, spin-polarised) to 44 s (12 atoms, 200 k-points, spin-polarised, light settings) on 4 vCPUs (AMD EPYC), summing to 2.8 min.", "r²SCAN single point, 3 runs (12 atoms, spin-polarised): from 23 s (200 k-points, light settings) to 42 s (512 k-points) on 16 vCPUs, summing to 93 s.", "r²SCAN relaxation (6 atoms, 7×7×7 k-mesh, 5 steps): 10 s on 4 vCPUs (AMD EPYC).", "r²SCAN single point with band energies (6 atoms, 1,024 k-points, bands at 247 k-points, spin-polarised): 21 s on 16 vCPUs (AMD EPYC).", "Together these used 43 vCPU-minutes."]}}